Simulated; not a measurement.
{"formula": "YBO3", "space_group": "Cmcm", "property": "electric field gradients and quadrupole couplings", "method": {"name": "r²SCAN", "program": "dft", "known_error": "In our tests on 74 crystals, 83 quadrupole couplings of various elements lay typically 10% from the measured ones, and within 25% four times in five, though small ones can be far off."}, "notes": ["The gradients are for atoms at rest. Vzz is the tensor's principal value of largest size. A coupling is the size of eQVzz/h, for the isotope's tabulated quadrupole moment Q (Stone, IAEA, INDC(NDS)-0833, 2021). A site's number counts its element's sites in the structure's order.", "The remaining notes are on the crystal's structure and ground state.", "The gap in r²SCAN is typically 20 to 30% too narrow, by our tests."], "caution": "Some of these results are doubtful; see the notes after them.", "values": {"sites": {"Y1": {"Vzz_1e21_V_per_m2": 5.52, "asymmetry": 0.68}, "Y2": {"Vzz_1e21_V_per_m2": 2.78, "asymmetry": 0.12}, "B1": {"Vzz_1e21_V_per_m2": -0.78, "asymmetry": 0.86, "Vzz_axis": "along c", "isotope": "11B", "quadrupole_coupling_size_MHz": 0.764, "highest_NQR_line_MHz": 0.426}, "B2": {"Vzz_1e21_V_per_m2": -0.79, "asymmetry": 0.97, "isotope": "11B", "quadrupole_coupling_size_MHz": 0.771, "highest_NQR_line_MHz": 0.442}, "O1": {"Vzz_1e21_V_per_m2": 7.59, "asymmetry": 0.36, "isotope": "17O", "quadrupole_coupling_size_MHz": 4.7, "highest_NQR_line_MHz": 1.38}, "O2": {"Vzz_1e21_V_per_m2": 5.67, "asymmetry": 0.05, "isotope": "17O", "quadrupole_coupling_size_MHz": 3.51, "highest_NQR_line_MHz": 1.05}, "O3": {"Vzz_1e21_V_per_m2": 7.53, "asymmetry": 0.32, "isotope": "17O", "quadrupole_coupling_size_MHz": 4.66, "highest_NQR_line_MHz": 1.37}, "O4": {"Vzz_1e21_V_per_m2": 5.17, "asymmetry": 0.15, "isotope": "17O", "quadrupole_coupling_size_MHz": 3.2, "highest_NQR_line_MHz": 0.956}}}, "structure": {"cell": {"a": 11.34, "b": 6.538, "c": 8.821}, "sites": [["Y", "4a", 0, 0, 0], ["Y", "8e", 0.3296, 0, 0], ["B", "4c", 0, 0.4241, 0.25], ["B", "8g", 0.1204, 0.7862, 0.25], ["O", "4c", 0, 0.8818, 0.25], ["O", "8f", 0, 0.3156, 0.1066], ["O", "8g", 0.1085, 0.5568, 0.25], ["O", "16h", 0.1751, 0.1587, 0.6084]], "relaxed_in": "r²SCAN", "starting_structure": "a calculated one from the Materials Project"}, "ground_state": {"method": "r²SCAN", "program": "dft", "energy_above_hull_meV_per_atom": 0, "magnetic_order": "none"}, "notes_on_the_results": {"notes": ["By Löwdin's projections, B1's p orbital along the axis of Vzz holds 0.64 electrons, and the two across it 0.58 each on average; B2's p orbital along the axis of Vzz holds 0.64 electrons, and the two across it 0.59 each on average. These counts move charge from anions to cations, so they compare only between sites with like neighbours, and to about 0.03 electron. In our tests an imbalance of under 0.2 electron followed the gradient poorly.", "Where the asymmetry is near 1, Vzz's sign and axis say little."]}, "run_times": {"this_property": ["r²SCAN single point with electric field gradients (30 atoms, 144 k-points): 8 s on 16 vCPUs (AMD EPYC).", "r²SCAN single point (30 atoms, 144 k-points): 13 s on 16 vCPUs (AMD EPYC).", "Together these used 5.6 vCPU-minutes."]}}